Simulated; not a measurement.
{"formula": "TmAgP2Se6", "space_group": "P-31c", "property": "Bader charges", "method": {"name": "r²SCAN+rVV10, with Bader's analysis of the density", "program": "our DFT code", "known_error": "In our tests on ten compounds of lanthanides with 4f in the core, our DFT code's charge on the lanthanide was 0.03 to 0.08 e higher than VASP's, and no other element's differed by more."}, "notes": ["A Bader charge is not an oxidation state: in a salt it's usually smaller, and in an alloy it also counts how the atoms share the space.", "Our own script averages the atoms' charges, and gives any maximum of the density on a bond between two like atoms of a non-metal or metalloid to those atoms.", "The remaining notes are on the crystal's structure and ground state.", "Tm is calculated as trivalent, with its 4f electrons held in the core, so their moment and levels are left out. Its PAW file is pslibrary's, regenerated with an added f projector that was set by agreement with VASP.", "Tm's empty 4f level may really lie below the conduction band, and narrow the gap.", "r²SCAN+rVV10 puts Cu's and Ag's filled d levels too high, so such a compound's gap is typically 0.6 to 1.1 eV too narrow, and can close."], "values": {"mean_charges_e": {"Ag": 0.36, "Tm": 1.88, "P": 0.43, "Se": -0.52}, "mean_basin_volumes_Å3": {"Ag": 20.2, "Tm": 15.2, "P": 14.8, "Se": 30.9}}, "structure": {"cell": {"a": 6.555, "c": 13.473}, "sites": [["Ag", "2c", "1/3", "2/3", 0.25], ["Tm", "2a", 0, 0, 0.25], ["P", "4f", "1/3", "2/3", 0.6663], ["Se", "12i", 0.02, 0.3423, 0.6177]], "relaxed_in": "r²SCAN+rVV10", "starting_structure": "a calculated one from the Materials Project"}, "ground_state": {"method": "r²SCAN+rVV10", "program": "our DFT code", "energy_above_hull_meV_per_atom": 0, "magnetic_order_without_4f_moments": "none"}, "run_times": {"this_property": ["Our DFT code, r²SCAN+rVV10 single point with Bader charges (20 atoms, 108 k-points): 18 s on 16 vCPUs (AMD EPYC)."]}}